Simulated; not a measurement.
{"formula": "EuMnO3", "space_group": "Pnma", "property": "the elastic constants, and the bulk, shear and Young's moduli", "method": {"name": "small strains, starting from the crystal as relaxed in r²SCAN", "program": "VASP 6.6.1", "run_in": "r²SCAN", "as_run": ["VASP strained the relaxed crystal, in r²SCAN."], "in_general": "The cell is strained slightly along each independent direction, its atoms are relaxed, and the elastic constants are read from the stresses, in the ground state's own method and magnetic order. The moduli are Hill's means for a dense polycrystal at 0 K. They say how a perfect crystal gives at first, and nothing of when it yields or breaks. Our DFT code, VASP or ABINIT gives the forces and stresses, and our own scripts fit the constants to them. Outside our DFT code they also relax the atoms, and they correct VASP's stress for its cutoff.", "caveats": ["The ground state's runs didn't search the filling of the open d or f shell, so a state of lower energy, perhaps with a gap, may have been missed."]}, "notes": ["VASP strained the relaxed crystal, in r²SCAN."], "structure": {"cell": {"a": 5.417, "b": 7.674, "c": 5.395}, "sites": [["Eu", "4c", 0.0323, 0.25, 0.4952], ["Mn", "4a", 0, 0, 0], ["O", "4c", 0.4901, 0.25, 0.5615], ["O", "8d", 0.2142, 0.5321, 0.7146]], "relaxed_in": "r²SCAN", "starting_structure": "a measured one from the Crystallography Open Database"}, "values": {"bulk_modulus_in_GPa": null, "shear_modulus_in_GPa": null, "Young's_modulus_in_GPa": null}, "notes_on_the_results": {"notes": ["Stiffness: no result. A strained cell's calculation didn't finish."]}, "run_times": {"this_calculation": ["VASP, check of an input that wasn't run, unfinished, 3 runs: 2 s each on 16 vCPUs, summing to 6 s.", "VASP, r²SCAN single point, with its SCF unconverged, 3 runs (40 atoms, 32 k-points, spin-polarised, light settings): 5.6 to 9.1 h each on 16 vCPUs, summing to 22 h.", "VASP, r²SCAN single point (20 atoms, 64 k-points, spin-polarised, light settings): 36 min on 4 vCPUs (AMD EPYC).", "The learned potential PET-OMat, finite-difference Hessian to precondition DFT's relaxation, 5 runs (20 atoms): 12 to 13 s each on 4 vCPUs (AMD EPYC), summing to 64 s.", "VASP, r²SCAN relaxation in a fixed cell for the elastic constants, unfinished (20 atoms, 968 k-points, spin-polarised): 5.0 h on 32 vCPUs (Intel Xeon).", "Together these used 518 vCPU-hours."]}}